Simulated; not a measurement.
{"formula": "RuSbS", "space_group": "P2_1/c", "property": "point defect", "of": {"defect": "P on S's site"}, "method": {"name": "HSE06 supercell at one k-point, with the atoms held where r²SCAN left them after a search in PBEsol, and corrected for its size", "program": "VASP 6.6.1, with our DFT code for the band gap and the permittivities, and pydefect 0.10.1 for the correction"}, "notes": ["Charges from +1 to −1 were calculated, in a supercell of 72 atoms whose images lie 11.7 Å apart. There, at one mean-value k-point, away from Γ, VASP relaxed eight defect structures with PBEsol, and then, with r²SCAN, the best at each charge that the defect held. A relaxation stops, often at its first step in the second functional, once it is predicted to gain under 4 meV more in the first or 8 meV in the second, and that gain is counted. One that runs out of steps may have up to 50 meV left. The size correction (after Kumagai and Oba) uses a static permittivity of 26 to 28 by axis.", "This method has missed carriers that trap themselves on low-spin Co in its oxides, so it may miss one on Ru here, and a level near a band edge may in truth be deeper.", "Only the nearest neighbours are listed, so longer bonds may be left out."], "caution": "Some of these results are doubtful; see the notes after them.", "structure": {"cell": {"a": 6.221, "b": 6.158, "c": 6.232, "beta": 111.59}, "sites": [["Ru", "4e", 0.204, 0.0124, 0.1974], ["Sb", "4e", 0.3506, 0.6287, 0.1291], ["S", "4e", 0.1471, 0.1321, 0.8204]], "relaxed_in": "r²SCAN", "starting_structure": "a calculated one from the Materials Project"}, "values": {"host_band_gap_eV": 1.54, "stable_charges": [0, -1], "transition_levels": [{"charges": "0/-1", "above_valence_band_eV": null, "below_conduction_band_eV": null}]}, "ground_state": {"method": "r²SCAN", "program": "our DFT code", "energy_above_hull_meV_per_atom": 0, "magnetic_order": "none"}, "repeats": [{"of": "the study of a defect in HSE06", "report": ["Where the record gives no value, any figure that this repeat has for it isn't a value either.", "Our DFT code repeated one HSE06 run for each charge that counts, on the structure that was picked from VASP's runs, with its own PAW files. Counting from the valence-band top, it has (0/−1) at 0.20 eV (0.20 eV). VASP's values are in brackets. The gap, the step from the supercell's k-point to the true valence-band top and the permittivity weren't repeated. Our DFT code's orbitals weren't examined, so VASP's runs decide which states count.", "VASP finds no donor level, and the states that our DFT code repeated give none."], "run_times": {"this_calculation": ["Our DFT code, HSE06 single point, 3 runs (72 atoms, 1 k-point): from 2.0 min to 5.6 min (spin-polarised) on 16 vCPUs (Intel Xeon), summing to 10 min.", "pydefect, finite-size charge corrections: 2 s on 4 vCPUs (AMD EPYC).", "Our DFT code, r²SCAN single point with band energies (12 atoms, 96 k-points, bands at 26 k-points): 31 s on 4 vCPUs (Intel Xeon).", "Together these used 2.8 vCPU-hours."]}}], "notes_on_the_results": {"notes": ["VASP then ran HSE06 on two of the defect's structures and on the perfect cell, with the atoms held. Those are the states that were stable in r²SCAN or might become so, and the hybrid hasn't tested any other charge. The valence-band top is the perfect cell's highest level, moved by r²SCAN's step from its k-point to the true top, and the gap of 1.5 eV is HSE06's by our DFT code. These values leave out spin–orbit coupling, which hardly changes the ground state's gap.", "A carrier is widely spread in the hybrid. In so small a cell its exchange with itself and the size correction then make its level too deep, so that isn't settled. In our tests such acceptors came out 0.15 to 0.35 eV deeper than measured.", "As the Fermi level rises through the gap, the defect's charge goes from 0 to −1. (0/−1) isn't settled, and came out 0.20 eV above the valence-band top and 1.34 eV below the conduction-band bottom. No positive state was found to be stable in the gap.", "Counting from the valence-band top, the study from r²SCAN's energies, in the same gap, has (0/−1) at 0.05 eV.", "At a charge of −1, it has 3 Ru at 2.35 to 2.38 Å and 1 Sb at 2.56 Å, where S had 3 Ru at 2.32 to 2.39 Å and 1 Sb at 2.59 Å. At a charge of 0, with one unpaired electron and 31% of the atoms' spin on one Ru, it has 3 Ru at 2.35 to 2.38 Å and 1 Sb at 2.56 Å, where S had 3 Ru at 2.32 to 2.39 Å and 1 Sb at 2.59 Å.", "At a charge of 0 a carrier has a wide orbital, which in so small a cell gains up to 0.10 eV too much by exchange with itself, so it may be bound that much less.", "The remaining notes are on the crystal's structure and ground state.", "Without spin–orbit coupling, a narrow gap in r²SCAN of a compound of Sb, Te, Hg or Tl can be too wide as well as too narrow."], "on_the_method": {"known_error": "Only two deep acceptors' levels were checked, which were 0.06 and 0.13 eV deeper than measured."}}, "run_times": {"this_property": ["Our DFT code, r²SCAN single point (12 atoms, 40 k-points): 8 s on 4 vCPUs (Intel Xeon).", "Our DFT code, HSE06 single point with band energies (12 atoms, 72 k-points, bands at 6 k-points): 2.6 min on 16 vCPUs (Intel Xeon).", "Our DFT code, r²SCAN single point with band energies (12 atoms, 96 k-points, bands at 4 k-points): 9 s on 4 vCPUs (Intel Xeon).", "Our DFT code, r²SCAN DFPT Γ-point phonons, permittivity and Born charges with their ground state (12 atoms, 5×5×5 k-mesh, further k-points of its own for the field's response): 84 s on 16 vCPUs (AMD EPYC).", "pydefect, finite-size charge corrections, 8 runs: 2 to 3 s each on 4 vCPUs (AMD EPYC), summing to 21 s.", "Its runs, timed or not, include those on the perfect crystal, and the semilocal search for the defect's structures."]}}